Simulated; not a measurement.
{"title": "Diffusion of Pt through HfC, by Hf vacancies", "series": ["Guests in HfC, on the Hf site", "Pt in conducting carbides, on a metal's site"], "method": "Plane-wave PAW DFT in our DFT code, in a neutral periodic cell of the ideal crystal, of fixed size, at 0 K, with no zero-point energy or spin–orbit coupling. The learned potentials PET-MAD-S 1.6 and PET-OMat-S 1.0 proposed starting structures, and give none of the values. r²SCAN relaxed them with quicker settings: a 2×2×2 k-mesh, a smearing of 0.2 eV, coarser grids, larger cores for a host's late metals, and plane waves that fade out around 390 eV. r²SCAN's energies are single points at those structures, on a 5×5×5 mesh (interpolated from a coarser one) with that cutoff at 570 eV and a search for lower electronic and magnetic states, and are extrapolated from a smearing of 0.1 eV to none. PBEsol, RPBE and optB86b-vdW gave single points on the coarse mesh, with spin only where r²SCAN has moments and with those structures stretched to each one's own lattice, and take r²SCAN's correction for the mesh.", "search": "As the barrier was high, each potential led a search of its own. In the one that is kept, the potential found 99 forms and tried 331 paths between them. Over both, r²SCAN made 92 relaxations, screened the saddles that could matter by single points, and made 75 climbing-image elastic bands, from bent starts. No saddle's vibrations were calculated. The search allows one vacancy, within 6.0 Å of the guest, and at most one host atom on a wrong site, so it leaves out clusters of vacancies. This is diffusion through the perfect lattice, while in a real film grain boundaries are often much faster.", "definitions": "The migration barrier is the highest saddle of the lowest path found on which the guest can travel without end, over the defect's lowest form. The pair has to travel as a whole, so the vacancy must also get round the guest, or leave it and come back. A binding energy is positive where the two attract. The activation energies are the highest saddle over the lone guest on its site, with and without the cost of making the vacancy, and hold at low temperature while few guests are paired. But where a vacancy costs less than the binding energy, most guests on these sites are paired in equilibrium, so the one with equilibrium vacancies counts from the pair, and equals the migration barrier. Clusters aren't allowed for. A guest that prefers another sort of site has to pay that difference too. A removed host atom goes to a reservoir at either of two limits. Each is where the host meets that pure element (hexagonal close-packed Hf; diamond) or, if that comes first, where the other element's vacancies cost nothing. Each method has its own limits, which are named as in r²SCAN. These are outer bounds, which ignore antisites, the host's other compounds and any that the guest would form. A relaxation volume is by how much the defect would swell a free crystal, and directions are on the conventional cell's three axes.", "known_errors": "Against measurements, the main method's activation energies with equilibrium vacancies, taken at a pure element's chemical potential or midway between the two and not at these records' narrower limits, were 51% off on average (2.25 eV, and at worst 101% too high, for Mo in MoSi₂) for 10 cases in TiC, ZrC, NbC, NiAl, MoSi₂, TiSi₂, CoSi₂ and TiN, and 9 were too high. That misses our mark for the values. The other functionals erred alike. The cell's size and the search's limits explain a part. The rest, which wasn't tested, is probably that real samples are off stoichiometry, and diffuse by clusters of defects or along boundaries. So diffusion in a real film may be many decades faster. The barrier wasn't checked apart from the other terms. In tests, a final mesh 1.6 times as dense moved 9 barriers by 0.01 eV on average (0.4% of their size, and 0.03 eV at most), and 21 vacancies' formation energies by 0.03 eV on average (1.4% of their size, and 0.13 eV at most). Cells of twice the size moved 14 barriers by 0.09 eV on average (3.0% of their size, and 0.39 eV at most), and 12 vacancies' formation energies by 0.07 eV on average (2.3% of their size, and 0.29 eV at most). VASP in our DFT code's place moved 7 barriers by 0.01 eV on average (0.3% of their size, and 0.02 eV at most), and 4 vacancies' formation energies by 0.01 eV on average (0.3% of their size, and 0.02 eV at most). The search can miss a lower path or form. Of 53 routes that a test searched again, twice as hard and with other potentials, 4 ended with a saddle or a resting form over 0.1 eV lower, and 2 with one that much higher, by up to 23% of the barrier. Binding energies are less sure in proportion. The denser mesh moved 7 of them by 0.03 eV on average (9% of their size, and 0.06 eV at most), and the larger cells moved 10 by 0.04 eV (10%, and 0.14 eV at most).", "doubts": ["Some of these results are doubtful; see the notes after them."], "host": {"name": "HfC", "structure": "rock salt", "space_group": "Fm-3m (225)", "r²SCAN lattice constants, Å": [4.641, 4.641, 4.641], "r²SCAN bulk modulus, GPa": 245, "supercell": "128 sites, at least 13.13 Å from their images", "formation energy, eV per atom": {"r²SCAN": -1.14, "PBEsol": -1.0, "RPBE": -0.97, "optB86b-vdW": -1.05}, "r²SCAN mean Bader charges, e": {"Hf": 2.07, "C": -2.07}, "r²SCAN chemical potentials, in eV from the pure elements'": {"Hf-rich (where C vacancies cost nothing)": {"Hf": -0.84, "C": -1.44}, "C-rich": {"Hf": -2.28, "C": 0.0}}}, "values": {"migration barrier, eV": {"r²SCAN": 5.84, "PBEsol": 6.17, "RPBE": 5.78, "optB86b-vdW": 5.73}, "vacancy's formation energy, eV": {"against pure Hf": {"r²SCAN": 9.13, "PBEsol": 9.0, "RPBE": 8.19, "optB86b-vdW": 9.04}, "Hf-rich (where C vacancies cost nothing)": {"r²SCAN": 8.29, "RPBE": 7.36, "optB86b-vdW": 8.36}, "C-rich": {"r²SCAN": 6.85, "RPBE": 6.24, "optB86b-vdW": 6.94}}, "activation energy with equilibrium vacancies, eV": {"Hf-rich (where C vacancies cost nothing)": {"r²SCAN": 12.21, "PBEsol": 11.72, "RPBE": 10.99, "optB86b-vdW": 11.94}, "C-rich": {"r²SCAN": 10.77, "PBEsol": 10.5, "RPBE": 9.87, "optB86b-vdW": 10.53}}, "the lone vacancy": "It rebuilds itself, which gains 0.72 eV in r²SCAN with the quicker settings. Empty or shared sites: Hf, C. An atom of C lies off the sites, 1.35 Å from an atom of C.", "binding energy of the lowest pair, eV": {"r²SCAN": 1.92}, "activation energy at a fixed concentration of vacancies, eV": {"r²SCAN": 3.92, "RPBE": 3.63, "optB86b-vdW": 3.58}, "the path's highest hop that moves the guest": {"in which": "the guest moves 3.7 Å", "its top over the lowest pair, eV": {"r²SCAN": 3.97, "PBEsol": 4.89, "RPBE": 4.0, "optB86b-vdW": 4.12}}, "directions": "That barrier is for travel in all three dimensions."}, "rates": {"about": "Each is log₁₀ of a rate in s⁻¹, as ν exp(−E/kT) with that functional's energy. ν is 3.5 THz, the frequency in a sine-shaped well of the limiting hop's r²SCAN height, length and mass. That leaves out the entropy and the number of equivalent hops, which can add two or more decades, and an error of 0.1 eV is 0.75 decades at 400 °C.", "one pair's passages over the highest saddle": {"100 °C": {"r²SCAN": -66.3, "PBEsol": -70.9, "RPBE": -65.5, "optB86b-vdW": -64.9}, "400 °C": {"r²SCAN": -31.2, "PBEsol": -33.7, "RPBE": -30.7, "optB86b-vdW": -30.4}, "800 °C": {"r²SCAN": -14.9, "PBEsol": -16.5, "RPBE": -14.6, "optB86b-vdW": -14.4}}}, "the lowest form, in r²SCAN": {"form": "The guest is on a site of Hf, 0.23 Å from its centre. Empty or shared sites: C (2.5 Å from the guest), C (2.5 Å from the guest), Hf (3.5 Å from the guest). An atom of C (4.1 Å from the guest) lies off the sites, 1.47 Å from an atom of C. An atom of C (4.1 Å from the guest) lies off the sites, 1.47 Å from an atom of C.", "guest's nearest atoms' distances, Å": {"C": [2.24, 2.24, 2.28, 2.28]}, "guest's Bader charge, e": -0.35, "guest's Bader volume, Å³": 22.8, "guest's moment, μB": 0.0, "relaxation volume, Å³": -6.7}, "the highest saddle, in r²SCAN": {"on a hop in which": "an atom of Hf moves 3.52 Å and an atom of C moves 1.97 Å", "guest's nearest atoms' distances, Å": {"C": [2.29, 2.31, 2.33, 2.34, 2.45]}, "guest's Bader charge, e": -0.13, "guest's Bader volume, Å³": 19.2, "guest's moment, μB": 0.0, "relaxation volume, Å³": -2.4, "atoms around the guest (x y z from it, Å)": "C -0.04 2.29 -0.01; C -0.03 -0.04 2.31; C -0.13 -2.33 -0.01; C -0.05 0.00 -2.34; C -2.45 -0.02 -0.01; Hf 2.97 -1.12 -0.17; Hf -0.01 -2.28 -2.24; Hf -0.05 -2.31 2.21; Hf -2.34 2.24 -0.01; Hf -0.05 2.28 2.31; Hf -0.06 2.29 -2.33; Hf 2.27 2.37 -0.01; Hf -2.37 -0.03 2.29; Hf -2.37 -0.02 -2.31; Hf -2.39 -2.31 -0.01; Hf 2.26 0.00 2.46; Hf 2.23 0.03 -2.60"}, "path": {"about": "Energies here are r²SCAN's with the quicker settings, over form A, which is the lowest with the final ones. These hops can be repeated without end, and each round advances the guest by 1.64 Å along [0 1 1] on average.", "forms": {"A": {"energy, eV": 0.0, "form": "The guest is on a site of Hf, 0.23 Å from its centre. Empty or shared sites: C (2.5 Å from the guest), C (2.5 Å from the guest), Hf (3.5 Å from the guest). An atom of C (4.1 Å from the guest) lies off the sites, 1.47 Å from an atom of C. An atom of C (4.1 Å from the guest) lies off the sites, 1.47 Å from an atom of C."}, "B": {"energy, eV": 0.42, "form": "The guest is on a site of Hf, 0.22 Å from its centre. Empty or shared sites: C (2.5 Å from the guest), C (2.5 Å from the guest), Hf (3.5 Å from the guest). An atom of C (3.4 Å from the guest) lies off the sites, 1.37 Å from an atom of C. An atom of C (4.0 Å from the guest) lies off the sites, 1.45 Å from an atom of C."}, "C": {"energy, eV": 0.6, "form": "The guest is on a site of Hf, 0.09 Å from its centre. Empty or shared sites: C (2.3 Å from the guest), Hf (3.2 Å from the guest). An atom of C (3.4 Å from the guest) lies off the sites, 1.49 Å from an atom of C."}, "D": {"energy, eV": 0.65, "form": "The guest is on a site of Hf, 0.06 Å from its centre. Empty or shared sites: C (2.4 Å from the guest), Hf (3.3 Å from the guest). An atom of C (4.1 Å from the guest) lies off the sites, 1.34 Å from an atom of C."}, "E": {"energy, eV": 0.33, "form": "The guest is on a site of Hf, 0.07 Å from its centre. Empty or shared sites: C (2.3 Å from the guest), Hf (4.6 Å from the guest). An atom of C (4.7 Å from the guest) lies off the sites, 1.35 Å from an atom of C."}, "F": {"energy, eV": 0.31, "form": "The guest is on a site of Hf, 0.15 Å from its centre. Empty or shared sites: C (2.3 Å from the guest), Hf (3.4 Å from the guest). An atom of C (2.9 Å from the guest) lies off the sites, 1.34 Å from an atom of C."}, "G": {"energy, eV": 2.37, "form": "The guest is on a site of Hf, 0.61 Å from its centre. Empty or shared sites: C (2.3 Å from the guest), Hf (3.6 Å from the guest). An atom of C (2.0 Å from the guest) lies off the sites, 1.33 Å from an atom of C."}, "H": {"energy, eV": 1.52, "form": "The guest is on a site of Hf, 0.45 Å from its centre. Empty or shared sites: C (2.2 Å from the guest), Hf (3.5 Å from the guest). An atom of C (1.9 Å from the guest) lies off the sites, 1.24 Å from an atom of C."}}, "hops": [{"from": "A", "to": "B", "in which": "an atom of C moves 1.3 Å", "top, eV": 0.71}, {"from": "B", "to": "C", "in which": "an atom of C moves 1.61 Å", "top, eV": 1.57}, {"from": "C", "to": "D", "in which": "an atom of C moves 1.62 Å", "top, eV": 1.12}, {"from": "D", "to": "E", "in which": "an atom of Hf moves 3.52 Å and an atom of C moves 1.97 Å", "top, eV": 5.91}, {"from": "E", "to": "D", "in which": "an atom of Hf moves 3.52 Å and an atom of C moves 1.97 Å", "top, eV": 5.91}, {"from": "D", "to": "C", "in which": "an atom of C moves 1.62 Å", "top, eV": 1.12}, {"from": "C", "to": "F", "in which": "an atom of C moves 0.76 Å", "top, eV": 0.76}, {"from": "F", "to": "G", "in which": "the guest moves 3.7 Å", "top, eV": 4.05}, {"from": "G", "to": "H", "in which": "an atom of C moves 0.75 Å", "top, eV": 2.5}, {"from": "H", "to": "F", "in which": "an atom of C moves 1.72 Å", "top, eV": 2.12}, {"from": "F", "to": "C", "in which": "an atom of C moves 0.76 Å", "top, eV": 0.76}, {"from": "C", "to": "B", "in which": "an atom of C moves 1.61 Å", "top, eV": 1.57}, {"from": "B", "to": "A", "in which": "an atom of C moves 1.3 Å", "top, eV": 0.71}]}, "notes_on_the_results": {"doubts": ["A host atom's hop limits the path, and atoms can take wrong sites well under its top. Cycles with two host atoms on wrong sites weren't tried, so the barrier is an upper bound."]}, "run_times": ["r²SCAN relaxation of the perfect supercell, in our DFT code (128 atoms): 133 s on 16 vCPUs (AMD EPYC).", "r²SCAN single points at the full cutoff, on the fine mesh with a search for lower electronic states, and on the coarse mesh, in our DFT code, 7 runs (127 to 128 atoms): 48 to 64 s each on one H100.", "single points in PBEsol, RPBE, optB86b-vdW, in our DFT code, 4 runs (127 to 128 atoms): 12 to 37 s each on one H100.", "relaxations of a reference crystal or molecule in each functional, in our DFT code, 8 runs (1 to 8 atoms): 9 to 38 s each on 8 vCPUs (AMD EPYC, AMD EPYC 9755).", "a search for forms and paths with the learned potential PET-OMat-S 1.0, which only proposes structures (127 atoms): 1,858 s on 8 vCPUs (Intel Xeon).", "a stretch of the search for the lowest path, which is many r²SCAN relaxations and elastic bands, in our DFT code, 2 runs (127 atoms): 971 to 1,632 s each on one H100.", "a search for forms and paths with the learned potential PET-MAD-S 1.6, which only proposes structures (127 atoms): 7,154 s on 8 vCPUs (AMD EPYC).", "a search for single sites' forms with the learned potential PET-OMat-S 1.0, which only proposes structures, 2 runs (127 to 128 atoms): 59 to 692 s each on 4 vCPUs (AMD EPYC).", "r²SCAN relaxations of one site, in our DFT code, 2 runs (127 to 128 atoms): 137 to 1,408 s each on 8 vCPUs (AMD EPYC, AMD EPYC 9755)."]}